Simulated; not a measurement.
{"formula": "V2Mn3Ga3", "space_group": "Immm", "property": "optical response and colour of a metal", "method": {"name": "r²SCAN", "program": "dft", "known_error": "In our tests on 21 metals, its reflectance near 633 nm missed the measured one by 4 percentage points in the median, but by 19 to 28 in copper, TiN and AuAl₂, and in an earlier test by 38 in VN."}, "notes": ["The spectrum is that of independent particles, without local fields or spin–orbit coupling. The free electrons' damping isn't calculated, but taken as 0.1 eV. The transitions between bands are smeared by 0.1 eV, and their lifetimes, which would smooth peaks and dips, are left out.", "A reflectance is a flat surface's at normal incidence, and the colour is that of its mirror reflection in daylight. They and ε are means over polarisations. The film is free-standing and has that mean ε, and the sunlight is AM1.5G. The sphere is far smaller than the wavelength, and a value for a range is a mean over photon energy.", "These are the figures of the magnetic order that is given, and can change much with that order. The plasma energy and colour can be far off if the moments are false. Its magnetic order, with its orbitals, has less symmetry than the structure, and so adds to any difference between polarisations. Domains, or warmth, would average that part out.", "The lowest plasmon is taken as the first energy at which ε₁ rises through zero with an ε₂ under 2, or under 5 if that zero is sharp. The strongest peak of energy loss can lie far higher. Over 8 eV ε₁ often grazes zero, so the plasmon can be many eV wide, and another zero could have counted. Its energy hasn't been tested against measurement.", "The remaining notes are on the crystal's structure and ground state.", "r²SCAN can give a metal moments that are too large, or that the real one lacks, and can choose the wrong order.", "r²SCAN's large moments on Mn made several metals' volumes over 5% too large in our tests."], "caution": "The crystal's structure or ground state is in some doubt; see the notes after the results.", "structure": {"cell": {"a": 3.269, "b": 4.175, "c": 16.523}, "sites": [["V", "4i", 0, 0, 0.2556], ["Mn", "2a", 0, 0, 0], ["Mn", "4j", 0.5, 0, 0.3757], ["Ga", "2c", 0.5, 0.5, 0], ["Ga", "4j", 0.5, 0, 0.1312]], "relaxed_in": "r²SCAN", "starting_structure": "a calculated one from the Alexandria database"}, "values": {"unscreened_plasma_energy_of_free_electrons_eV": 2.62, "least_unscreened_plasma_energy_over_polarisations_eV": 1.0, "polarisation_of_plasmon_and_onset": "along a", "lowest_plasmon_eV": 17.23, "interband_onset_eV": null, "reflectance_percent": {"450 nm": 54, "550 nm": 54, "633 nm": 53, "650 nm": 53}, "permittivity_at_633_nm": {"ε1": 10, "ε2": 25}, "interband_ε2": {"0.5 eV": 30, "0.75 eV": 30, "1 eV": 31, "1.25 eV": 27, "1.5 eV": 27, "2 eV": 25, "3 eV": 20, "5 eV": 10}, "colour_CIELAB": {"L*": 78, "a*": -1, "b*": 0, "C*": 1}, "sunlight_absorbed_by_an_opaque_piece_percent": 46, "daylight_through_a_10_nm_film_percent": 17, "width_of_hyperbolic_range_eV": 0.0, "absorption_of_a_small_sphere_in_water_um2_per_um3": {"400 to 700 nm": 10, "700 to 1350 nm": 3.8}, "mean_interband_ε2_from_800_to_2500_nm": 29}, "ground_state": {"method": "r²SCAN", "program": "dft", "energy_above_hull_meV_per_atom": 32, "magnetic_order": "ferrimagnetic", "kind_of_order_is_decided_in_this_method": false}, "notes_on_the_results": {"notes": ["The free electrons' plasma energy is 2.62 eV (3.3 along a, 3.0 along b and 1.0 along c). The plasmon is given for light polarised along a, where the crystal conducts best. That polarisation's ε₁ first rises through zero at 0.47 eV, but with an ε₂ of 42 that is too damped to count as a plasmon. The lowest zero that is sharp, or has little loss, is the plasmon at 17.23 eV.", "Up to 8 eV, the mean ε₂ of the transitions between bands has a local peak of 31 at 1.0 eV. For light polarised along a, the ε₂ of the transitions between bands is already over 1 at 0.3 eV, the lowest energy that is looked at, so no onset is given. A clear window, in which it stays under 1 just above the plasmon, is looked for only where the plasmon lies under 5 eV.", "At 633 nm, depending on the polarisation, it reflects 55% along a, 51% along b and 53% along c, a contrast of 4 points.", "The absorption of a small sphere of it in water has no strong, clear peak between 0.5 and 5 eV, but rises to 51 μm² per μm³ by 5 eV. The sphere's plasmon needs ε₁ near −3.5 and a small ε₂.", "From 2.76 eV to 3.20 eV, ε₁ is negative for one polarisation and positive for another, and that is the widest of several such stretches. But to count as hyperbolic it has to be larger in size than ε₂ in both, and no such range is 0.05 eV wide. Within that stretch it comes nearest at 3.10 eV, where ε is 0.03 + 21i along a, 1.8 + 19i along b and −1.6 + 18i along c.", "The remaining notes are on the crystal's structure and ground state.", "The magnetic order is undecided, since the lowest states are too close to rank with confidence.", "In its magnetic order, a distortion shifts atoms by up to 0.03 Å, which is averaged out in the structure that is given."]}, "run_times": {"this_property": ["r²SCAN single point with independent-particle optics (8 atoms, 960 k-points, 119 bands, k·p interpolation between the k-points, spin-polarised): 1.9 min on 16 vCPUs (AMD EPYC)."]}}